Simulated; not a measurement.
{"property": "adsorption energy", "adsorbate": "AlMe3", "adsorbate_name": "trimethylaluminium", "adsorbate_formula": "C3H9Al", "surface": "bare Cu(100)", "series": ["Adsorption of the methylaluminium chlorides on bare Cu(100), changing the number of Cl", "Adsorption of compounds of Al on bare Cu(100), changing the ligands", "Adsorption of AlMe3 on bare Cu, changing the face"], "definition": "The energy of the slab with one adsorbate, less those of the relaxed clean slab and the free adsorbate, so that a negative one means binding. It has no zero-point, thermal or spin–orbit term.", "method": "Plane-wave PAW DFT, with a dipole correction and Gaussian smearing of 0.2 eV, extrapolated to none. r²SCAN+rVV10 relaxed the slabs at a cutoff of 570 eV with a shifted 2×2 mesh, and their energies are single points with a shifted 4×4 mesh. rev-vdW-DF2 and vdW-DF2 each relaxed the lowest structure and its references again, with no search of its own (so a looser form may be lower in it) and with the slab scaled to its own lattice, at 510 eV (570 for vdW-DF2). The free adsorbate is in a box, at Γ with 0.01 eV of smearing, relaxed from a conformer that the learned potential OrbMol chose. The DFT code's cutoffs are the middle of a smooth edge, and its single points have its search for lower electronic states. The slab's runs have no spin.", "slab": "The slab was cut from the bulk crystal, with 4 atomic layers. The lowest 2 are held at the bulk's places. Its cell has 64 Cu, and one adsorbate on one side, which is 0.99 per nm².", "search": "The learned potential PET-MAD with D3 and another learned potential proposed poses from 240 starts and 48 further moves. DFT took a few steps in 10 trials, and went on to relax 4. The search was for the whole molecule, and didn't look for its reactions, whose products may lie much lower. Starts were put in contact, so a barrier may lie between the gas and a structure here.", "known_errors": "Against 16 measured energies of NH₃ and small organic molecules on Cu, Ag, Au and Pt, r²SCAN+rVV10 failed our check. It missed them by 0.22 eV on average (31% of their mean), always binding too strongly, and changes between like cases by 0.22 eV (42%). The other methods' errors in the energies were 11% in rev-vdW-DF2, 34% in vdW-DF2 and 55% in RPBE (4 cases). None of those adsorbates had Al. Against the RPA on its own structures, on Cu, Ru, Mo and TiN, r²SCAN+rVV10 bound molecules more strongly by 0.42 eV on average (44%, in 38 cases), and atoms and radicals by 0.45 eV (12%, in 17). rev-vdW-DF2 did so by 21% and 13%. In 70 random cases, two searches that were at least as thorough as this one differed by over 0.05 eV in five (by up to 1.2 eV, or about 50%), and in a sixth only one of them found a minimum with the molecule whole. So a lower structure is missed in a few per cent or more. In 25 cases, 1.3 to 2 times the area moved the energy by 0.02 eV on average (1%), and 0.19 at most. On ten metallic faces two more held layers moved CO's and O's energies by 0.06 eV on average (2%), and by 0.13 at most.", "notes": ["The energies count from a single molecule, but its vapour can be largely dimers or larger clusters, from which it would bind less strongly."], "adsorption_energy_eV": {"r²SCAN+rVV10": -1.4, "rev-vdW-DF2": -0.99, "vdW-DF2": -0.46}, "agreement": "The 3 functionals agree on the sign. They span 0.94 eV, or 67% of r²SCAN+rVV10's value.", "the_same_from_half_of_Al2Me6_eV": {"r²SCAN+rVV10": -0.84, "rev-vdW-DF2": -0.55, "vdW-DF2": -0.25}, "log10_of_the_desorption_rate_per_s": {"about": "Only an estimate, which takes the binding energy for the barrier. Its prefactor of 1e16 per second is assumed, and could be off by two or three powers of ten. Each 0.1 eV of error in the energy is about another, and r²SCAN+rVV10 mostly binds too strongly, so the true rate is probably higher, and may lie outside the range. A reaction may come first.", "150 °C": {"r²SCAN+rVV10": -1, "range_over_the_functionals": [-1, 11]}, "300 °C": {"r²SCAN+rVV10": 4, "range_over_the_functionals": [4, 12]}}, "in_r²SCAN+rVV10": {"geometry": {"about": "A bond here is a distance within 0.4 Å of the sum of two covalent radii, or 0.3 Å with H.", "binding": "Its Al is bonded to 4 Cu of the surface; 2 of its C are each bonded to 1 Cu of the surface.", "bonds_to_the_surface": {"adsorbate Al (which had bonds to 3 C) to surface Cu": {"ang": [2.51, 2.52, 2.7, 2.72], "bond_index_ICOBI": [0.19, 0.18, 0.2, 0.2]}, "adsorbate C (which had bonds to 1 Al and 3 H) to surface Cu": {"ang": [2.26, 2.27], "bond_index_ICOBI": [0.11, 0.1]}}, "height_of_its_lowest_Al_over_the_outermost_Cu_ang": 1.97, "its_most_changed_bonds_free_and_adsorbed_ang": {"Al–C": [[1.953, 2.059], [1.953, 2.054], [1.953, 1.97]]}, "angles_free_and_adsorbed_deg": {"at its bonded Al": [[120.0, 120.0, 120.0], [108.0, 108.0, 108.5]]}, "largest_move_in_the_slab_but_for_H_ang": {"Cu": 0.18}, "shortest_distance_to_its_periodic_images_ang": 5.21}, "parts_of_the_energy_eV": {"straining_the_slab": 0.14, "straining_the_adsorbate": 1.04, "between_its_periodic_images_without_the_slab": 0.0, "joining_the_two_in_those_shapes": -2.58}, "rVV10's_term_within_the_whole_eV": -0.49, "bader_charges_e": {"net_on_the_adsorbate's_atoms": 0.13, "at_its_closest_bonds_before_and_after": {"adsorbate Al (which had bonds to 3 C)": [2.35, 2.22], "adsorbate C (which had bonds to 1 Al and 3 H)": [-0.75, -0.71], "surface Cu": [-0.02, 0.04]}}, "dipole_of_the_free_adsorbate_debye": 0.0, "work_function_clean_and_covered_eV": [4.66, 4.29], "d_band_centre_of_the_clean_site_from_the_fermi_level_eV": {"Cu": -2.5}, "structure": {"about": "In Å, from the slab's nearest atom, with z along the outward normal.", "cell_ang": [[10.07, 0.0, 0.0], [0.0, 10.07, 0.0], [0.0, 0.0, 26.0]], "adsorbate": ["Al -1.17 1.31 1.81", "C -0.07 -0.36 2.24", "H 0.39 0.09 3.13", "H 0.77 -0.91 1.79", "H -0.79 -1.11 2.57", "C -2.75 1.35 2.98", "H -2.42 1.35 4.03", "H -3.40 0.48 2.84", "H -3.36 2.24 2.83", "C -0.02 2.96 2.23", "H -0.71 3.74 2.55", "H 0.40 2.48 3.13", "H 0.86 3.47 1.80"], "nearest_atoms_of_the_slab": ["Cu 0.00 0.00 0.00", "Cu 0.00 2.60 0.00", "Cu 0.01 -2.52 -0.21", "Cu -2.53 2.54 -0.19", "Cu -2.53 0.06 -0.19", "Cu 0.01 5.12 -0.21", "Cu 2.57 2.56 -0.19", "Cu 2.56 0.04 -0.19", "Cu 2.53 5.08 -0.20", "Cu 2.53 -2.48 -0.20", "Cu -5.02 2.56 -0.19", "Cu -5.03 0.04 -0.19", "Cu -2.51 -2.48 -0.19", "Cu -2.51 5.08 -0.19", "Cu -1.21 1.30 -1.87", "Cu 1.25 -1.19 -1.89", "Cu 1.25 3.79 -1.89"]}}, "as_the_other_functionals_relaxed_it": {"rev-vdW-DF2": {"lattice_longer_by_percent": 1.3, "bond_from_its_Al_to_Cu_ang": 2.54}, "vdW-DF2": {"lattice_longer_by_percent": 5.4, "binding": "No atom of it is within bonding distance of the surface, and it has no ordinary hydrogen bond.", "distance_from_its_Al_to_Cu_ang": 3.53}}, "orbital_levels_from_the_vacuum_eV": {"about": "An empty level within 1.2 eV of the vacuum is left out.", "r²SCAN+rVV10": {"free_adsorbate": {"highest_filled": -6.51}}}, "runs_below": "They are those on the slab with its adsorbate, and any that ran out of memory. The references' had like inputs, and are left out with their warnings. The first steps were stopped after six on purpose, which the DFT code can call a failure.", "run_times": ["relaxations with a learned potential, and not DFT (77 atoms): 38 s on one shared H100.", "search for poses with the learned potential PET-MAD-S 1.6.0 and D3 (77 atoms): 734 s on 16 vCPUs (Intel Xeon).", "r²SCAN+rVV10 first steps from several poses in the DFT code, 3 runs (77 atoms): 849 to 1,971 s each on 8 vCPUs (AMD EPYC, Intel Xeon).", "r²SCAN+rVV10 relaxation, 4 runs (77 atoms): 68 to 900 s each on 8 vCPUs (AMD EPYC, Intel Xeon).", "r²SCAN+rVV10 single point (77 atoms): 609 s on 16 vCPUs (AMD EPYC).", "rev-vdW-DF2 relaxation (77 atoms): 128 s on 8 vCPUs (AMD EPYC).", "rev-vdW-DF2 single point (77 atoms): 65 s on 16 vCPUs (AMD EPYC).", "vdW-DF2 relaxation (77 atoms): 509 s on 8 vCPUs (AMD EPYC).", "vdW-DF2 single point (77 atoms): 86 s on 16 vCPUs (AMD EPYC).", "run in the DFT code that needed more memory: 50 s on 8 vCPUs (AMD EPYC)."]}